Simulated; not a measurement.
{"formula": "La3Mg4Pd4", "space_group": "Immm", "property": "relaxed structure and formation energy", "method": {"name": "r²SCAN", "program": "dft", "known_error": "On alloys and other crystals with few anions or none in our tests, it missed measured formation enthalpies by 0.05 eV per atom and volumes by 1.5% on average. Its competing phases and elements may have used any of our builds. Put on one zero, their energies agreed within 0.13 meV per atom in nine of ten, but about one magnetic run in fifty ended in another state."}, "notes": ["A learned potential took the relaxation's first steps, and DFT finished it. No distortion of lower symmetry was looked for, except any that an order of spins or orbitals brings, so the crystal may be unstable against one.", "The hull is built from a list of measured and predicted phases of these elements, in the same method. Most of those were relaxed by a learned potential and then loosely by DFT, which in a few left the potential's cell as it was.", "In our tests the cohesive energies of 22 transition metals missed by 0.4 eV per atom on average, and a compound carries its elements' errors in proportion.", "The states at the Fermi level are averaged over about 0.1 eV.", "A label such as La1 counts that element's sites, in the structure's order.", "The formation energy is relative to double hcp La, hcp Mg and fcc Pd (ferromagnetic in r²SCAN, unlike the real metal; the moments lower that metal by about 10 meV per Pd atom).", "Our list of phases has no other structure of this formula, so none was compared."], "structure": {"cell": {"a": 4.103, "b": 8.178, "c": 15.002}, "sites": [["La", "2a", 0, 0, 0], ["La", "4j", 0.5, 0, 0.3827], ["Mg", "8l", 0, 0.3102, 0.3239], ["Pd", "4h", 0, 0.2033, 0.5], ["Pd", "4i", 0, 0, 0.23]], "relaxed_in": "r²SCAN", "before_relaxation": {"source": "a calculated one from the Alexandria database", "space_group": "Immm", "cell": {"a": 4.157, "b": 8.147, "c": 14.991}, "sites": [["La", "2a", 0, 0, 0], ["La", "4j", 0.5, 0, 0.3826], ["Mg", "8l", 0, 0.3095, 0.3247], ["Pd", "4h", 0, 0.2011, 0.5], ["Pd", "4i", 0, 0, 0.229]]}}, "values": {"formation_energy_eV_per_atom": -0.652, "energy_above_hull_meV_per_atom": 18, "cohesive_energy_eV_per_atom": 3.84, "band_gap_eV": 0.0, "states_at_fermi_level_per_eV_per_atom": 0.57, "unenhanced_sommerfeld_coefficient_mJ_per_K2_per_mol_of_atoms": 1.34, "density_g_per_cm3": 6.2, "volume_Å3_per_atom": 22.88, "magnetic_order": "none", "dimensions_of_bonding": 3, "is_polar": false, "nearest_neighbours_Å": {"Mg–Pd": 2.7, "La–Pd": 3.08}, "neighbours": {"La1": "6 Pd (4 at 3.18 and 2 at 3.45 Å) and 8 Mg at 3.69 Å", "La2": "6 Pd (2 at 3.08 and 4 at 3.17 Å), 6 Mg (4 at 3.38 and 2 at 3.47 Å) and 1 La at 3.52 Å", "Mg": "4 Pd (2 at 2.70, 1 at 2.78 and 1 at 2.90 Å), 3 Mg (1 at 3.10 and 2 at 3.18 Å) and 5 La (2 at 3.38, 1 at 3.47 and 2 at 3.69 Å)", "Pd1": "2 Mg at 2.78 Å (143° apart), 6 La (4 at 3.17 and 2 at 3.18 Å) and 1 Pd at 3.33 Å", "Pd2": "6 Mg (4 at 2.70 and 2 at 2.90 Å) and 3 La (2 at 3.08 and 1 at 3.45 Å)"}, "lowest_mixture_of_other_formulas": [{"formula": "LaMgPd", "space_group": "P-62m", "share_of_atoms": 0.818, "formation_energy_eV_per_atom": -0.659, "structure_is_from": "the Materials Project"}, {"formula": "MgPd", "space_group": "Pm-3m", "share_of_atoms": 0.182, "formation_energy_eV_per_atom": -0.717, "structure_is_from": "the Materials Project"}], "energy_above_that_mixture_meV_per_atom": 18}, "notes_on_the_results": {"notes": ["The relaxed crystal is itself among the listed phases, one built by analogy with a form of La₃Pd₄Zn₄.", "No lower state came from starting with parallel or opposed spins."]}, "run_times": {"relaxation_and_ground_state": ["The learned potential PET-MAD, first guess at the structure, which DFT may not use (11 atoms): 16 s on 4 vCPUs (AMD EPYC).", "r²SCAN single point, 8 runs (11 atoms): from 10 s (144 k-points, light settings) to 26 s (135 k-points, spin-polarised, light settings) on 4 vCPUs (AMD EPYC), summing to 2.3 min.", "r²SCAN single point, 4 runs: from 11 s (11 atoms, 384 k-points) to 23 s (22 atoms, 72 k-points, spin-polarised, light settings) on 16 vCPUs (AMD EPYC), summing to 71 s.", "r²SCAN relaxation, 2 runs (11 atoms): 14 s (160 k-points, 5 steps) and 17 s (384 k-points, 4 steps) on 16 vCPUs (AMD EPYC).", "r²SCAN single point with band energies (11 atoms, 192 k-points, bands at 179 k-points): 14 s on 16 vCPUs (AMD EPYC).", "Together these used 41 vCPU-minutes."]}}